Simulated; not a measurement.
{"formula": "TaW", "space_group": "C2/m", "property": "orbital make-up of the electronic states", "method": {"name": "r²SCAN, with Löwdin's projections of the states", "program": "our DFT code", "known_error": "In our tests on 61 crystals, our DFT code and VASP agreed within 0.05 eV on a centre and 1 point on a share nine times in ten, but another choice of orbitals often changes a share by 10 to 60% of itself, and typically moves a centre by 0.1 eV, or by 0.3 for an early metal's d and 0.7 for a metal's p."}, "notes": ["Our DFT code projects the states on free atoms' orbitals, made orthogonal by Löwdin's method, and our own script averages over energy, so counts and shares are approximate.", "A shell's centre is the mean energy of the middle 80% of its filled states, over all its element's atoms, and its marks are the means around their 10% and 90% points. Its count includes its share of the bonds, so a formally empty shell has one too.", "Energies are from the Fermi level, and states are counted down to −17 eV. A shell may have gaps between its marks, so its centre is a mean and needn't be a level. Weight in a distant band can pull a mark far out, and the centre too.", "Densities of states are of both spins, and are converged to about 5%, except beside narrow peaks and in dips. Those at the Fermi level are averaged over about 0.1 eV, so beside a steep edge they take in its tail.", "The rest of the states lies in shells that aren't named, such as most elements' outer s, or in no orbital, as between the atoms. Most metals' empty p shells aren't projected on, so their neighbours' counts and shares take in part of that weight.", "These states are calculated without spin–orbit coupling, which would split Ta 5d and W 5d."], "values": {"filled_shells": {"Ta 5d": {"electrons_per_atom": 4.0, "centre_eV": -2.02, "lower_mark_eV": -4.3, "upper_mark_eV": -0.4}, "W 5d": {"electrons_per_atom": 5.0, "centre_eV": -2.3, "lower_mark_eV": -4.4, "upper_mark_eV": -0.6}}, "states_at_the_fermi_level_per_eV_per_atom": 0.64, "mean_states_per_eV_per_atom_in_ranges_from_the_fermi_level": {"−1.5 to 0 eV": 1.2, "−0.3 to 0 eV": 0.83, "0 to 0.3 eV": 0.54, "0 to 1.5 eV": 0.39}, "shares_at_the_fermi_level_percent": {"Ta 5d": 48, "W 5d": 35, "the rest": 18}, "states_at_the_fermi_level_per_eV_per_atom_of_its_element": {"Ta 5d": 0.61, "W 5d": 0.44}}, "structure": {"cell": {"a": 10.225, "b": 3.216, "c": 6.505, "beta": 109.19}, "sites": [["Ta", "2a", 0, 0, 0], ["Ta", "4i", 0.3321, 0, 0.1743], ["W", "2c", 0, 0, 0.5], ["W", "4i", 0.3345, 0, 0.6604]], "relaxed_in": "r²SCAN", "starting_structure": "a calculated one from the Alexandria database"}, "ground_state": {"method": "r²SCAN", "program": "our DFT code", "energy_above_hull_meV_per_atom": 32, "magnetic_order": "none"}, "notes_on_the_results": {"notes": ["Within 1.5 eV of the Fermi level the density of states, per eV and atom and averaged over about 0.1 eV, is highest (1.46) at −0.70 eV. It stays above half of that from −2.53 to −0.08 eV, which reaches beyond those 1.5 eV. Within 1.5 eV of the Fermi level it is lowest (0.32) at +0.80 eV.", "The remaining notes are on the crystal's structure and ground state.", "The crystal lies 32 meV per atom above another structure of this formula, one from OQMD in space group Imma."]}, "run_times": {"this_property": ["Our DFT code, r²SCAN single point with density of states (6 atoms, 864 k-points, 4,851-point k-mesh for the density of states): 35 s on 16 vCPUs (AMD EPYC)."]}}